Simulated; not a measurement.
{"formula": "Hf3TiN2", "space_group": "Amm2", "property": "surface energy and work function", "of": {"face": "(0 1 1)", "terminations": ["Ti, with N at 0.98 Å beneath it as cut", "Hf, with N at 1.04 Å beneath it as cut"]}, "method": {"name": "r²SCAN on a slab", "program": "dft", "known_error": "In our r²SCAN tests, work functions were 0.2 eV too low on average and up to 0.7 (37 faces of 16 crystals), and five elements' mean surface energies within 21% of measurement; compounds' are untested."}, "notes": ["The surface stress is rough: in our test on one face of a metal, it went from 0.8 to 1.9 N/m with the mesh and the thickness.", "The cut breaks 35.8 Hf–Ti (3.09 to 3.12 Å), 17.9 Hf–Hf (3.10 to 3.69 Å), 6.0 Hf–N (2.21 Å) and 6.0 Ti–N (2.12 Å) bonds per nm², for the two new faces together.", "The slab's two sides differ, so its energy and stress are their means, and any pair of numbers is in the order of the terminations.", "The slab is bare and stoichiometric. A learned potential (PET-OMat) chose its cut and starting positions, from which r²SCAN relaxed it, with its middle held. A reconstruction may have been missed, and no other thickness was tried.", "The values leave out spin–orbit coupling."], "structure": {"cell": {"a": 3.198, "b": 7.536, "c": 7.269}, "sites": [["Hf", "2a", 0, 0, 0], ["Hf", "4e", 0.5, 0.2068, 0.298], ["Ti", "2a", 0, 0, 0.5968], ["N", "2a", 0, 0, 0.3058], ["N", "2b", 0.5, 0, 0.7848]], "relaxed_in": "r²SCAN", "starting_structure": "a calculated one from the Open Quantum Materials Database", "slab": {"atoms": 18, "thickness_A": 15.7, "surface_cell": {"a": 3.2, "b": 5.24, "gamma": 90.0}}}, "values": {"mean_surface_energy_J_per_m2": 2.78, "work_function_eV": [3.2, 3.9], "mean_tensile_surface_stress_averaged_over_directions_N_per_m": 2.8, "outer_atoms_move_out_from_slab_middle_A": [{"Ti": -0.34}, {"Hf": -0.19}]}, "ground_state": {"method": "r²SCAN", "program": "dft", "energy_above_hull_meV_per_atom": 35, "magnetic_order": "none"}, "notes_on_the_results": {"notes": ["Another cut of this face gives 2.58 J/m², as the mean of its two sides.", "Another cut of this face gives 2.57 J/m², as the mean of its two sides."]}, "run_times": {"this_property": ["The learned potential PET-OMat, first guess at the structure, which DFT may not use (6 atoms): 8 s on 4 vCPUs (AMD EPYC).", "The learned potential PET-OMat, screening and relaxations of candidate slabs, 3 runs (at most 112 atoms): from 33 s (1 face) to 3.2 min (13 faces) on 16 vCPUs, summing to 4.6 min.", "r²SCAN relaxation in a fixed cell (24 atoms, 60 k-points, cell with vacuum, 5 steps): 44 s on 16 vCPUs (AMD EPYC).", "r²SCAN single point, 3 runs: from 93 s to 2.0 min (both of those: 6 atoms, 2,448 k-points) on 4 vCPUs, summing to 5.5 min.", "r²SCAN relaxation in a fixed cell, 4 runs (cell with vacuum): from 38 s (24 atoms, 60 k-points, 6 steps) to 2.6 min (36 atoms, 48 k-points, 8 steps) on 16 vCPUs (AMD EPYC), summing to 5.5 min.", "r²SCAN single point, 7 runs: from 23 s (6 atoms, 2,431 k-points) to 1.8 min (36 atoms, 99 k-points, cell with vacuum) on 16 vCPUs (AMD EPYC), summing to 6.5 min.", "Together these used 5.0 vCPU-hours.", "These runs were for 5 cuts of its faces together."]}}